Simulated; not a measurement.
{"formula": "La3RhO7", "space_group": "Cmcm", "property": "band gap and magnetic moments under pressure", "method": {"name": "r²SCAN, from cells of slightly less and more volume with the shape and atoms relaxed, at 0 K", "program": "dft", "known_error": "In our tests of r²SCAN on nine mostly stiff crystals without moments, the gap's dE/d ln V was on average 1.0 eV from the measured one and its dE/dP 7 meV per GPa, though a soft crystal's error per GPa can be many times that, and those tests say nothing of a magnet's slopes."}, "notes": ["The remaining notes are on the crystal's structure and ground state.", "r²SCAN can choose the wrong magnetic order, or give one to a crystal that really has none."], "caution": "The crystal's structure or ground state is in some doubt; see the notes after the results.", "values": {"gap_slope_with_pressure_meV_per_GPa": null, "gap_slope_with_log_volume_eV": null, "least_direct_gap_slope_with_log_volume_eV": null, "log_moment_slope_with_log_volume": 0.02, "hydrostatic_bulk_modulus_GPa": 116}, "structure": {"cell": {"a": 11.258, "b": 7.385, "c": 7.602}, "sites": [["La", "4a", 0, 0, 0], ["La", "8g", 0.2175, 0.3219, 0.25], ["Rh", "4b", 0, 0.5, 0], ["O", "4c", 0, 0.4095, 0.25], ["O", "8g", 0.13, 0.0328, 0.25], ["O", "16h", 0.1247, 0.3202, 0.544]], "relaxed_in": "r²SCAN", "starting_structure": "a guess, made by putting other elements into another crystal's structure, and relaxing or resizing it with learned potentials"}, "ground_state": {"method": "r²SCAN", "program": "dft", "energy_above_hull_meV_per_atom": 23, "band_gap_eV": 0.05, "magnetic_order": "ferromagnetic", "kind_of_order_is_decided_in_this_method": false}, "notes_on_the_results": {"notes": ["With 1% less and more volume (steps of 0.01 in ln V), and the shape and atoms relaxed, in the same magnetic order, the pressure changes by +1.18 and −1.14 GPa, which is a bulk modulus of 116 GPa. Each 1% of volume changes a by 0.04%, b by 0.57% and c by 0.38%.", "The r²SCAN gap falls under 0.05 eV, which counts as none, when stretched, so no slope is given. From the squeezed cell to the stretched one, the conduction bands begin 0.069, 0.054 and 0.040 eV above the top of the valence bands.", "The integral of the spin density's size, which is 0.19 μB per atom, changes by −0.02% when squeezed and by +0.02% when stretched, so d ln m/d ln V is 0.02. The net moment doesn't change.", "The remaining notes are on the crystal's structure and ground state.", "The magnetic order is undecided, since the lowest states are too close to rank with confidence.", "Without a U, the gap in r²SCAN of a compound with moments on an open d shell can be several times too narrow.", "The ground state leaves out spin–orbit coupling, which is strong on Rh, and can change or remove the moments, and with them the order and any gap."]}, "run_times": {"this_property": ["r²SCAN relaxation in a fixed cell, 6 runs (22 atoms, 300 k-points, spin-polarised): from 34 s (1 step) to 1.7 min (5 steps) on 16 vCPUs (AMD EPYC), summing to 6.0 min.", "r²SCAN single point with band energies, 3 runs (22 atoms, 300 k-points, bands at 143 k-points, spin-polarised): 55 to 90 s each on 16 vCPUs, summing to 3.4 min.", "Together these used 2.5 vCPU-hours."]}}